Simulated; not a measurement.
{"formula": "Ba3RhAu", "space_group": "P2_1/m", "property": "optical response and colour of a metal", "method": {"name": "r²SCAN", "program": "dft", "known_error": "In our tests on 21 metals, its reflectance near 633 nm missed the measured one by 4 percentage points in the median, but by 19 to 28 in copper, TiN and AuAl₂, and in an earlier test by 38 in VN."}, "notes": ["The spectrum is that of independent particles, without local fields or spin–orbit coupling. The free electrons' damping isn't calculated, but taken as 0.1 eV. The transitions between bands are smeared by 0.1 eV, and their lifetimes, which would smooth peaks and dips, are left out.", "A reflectance is a flat surface's at normal incidence, and the colour is that of its mirror reflection in daylight. They and ε are means over polarisations. The film is free-standing and has that mean ε, and the sunlight is AM1.5G. The sphere is far smaller than the wavelength, and a value for a range is a mean over photon energy.", "r²SCAN puts the filled d bands of Au too high, so any transitions from them begin too low, in a true metal by some tenths of an eV.", "The lowest plasmon is taken as the first energy at which ε₁ rises through zero with an ε₂ under 2, or under 5 if that zero is sharp. The strongest peak of energy loss can lie far higher. Over 8 eV ε₁ often grazes zero, so the plasmon can be many eV wide, and another zero could have counted. Its energy hasn't been tested against measurement."], "values": {"unscreened_plasma_energy_of_free_electrons_eV": 2.08, "least_unscreened_plasma_energy_over_polarisations_eV": 1.52, "polarisation_of_plasmon_and_onset": "in the direction in which the crystal conducts best", "lowest_plasmon_eV": 8.02, "interband_onset_eV": null, "reflectance_percent": {"450 nm": 42, "550 nm": 45, "633 nm": 43, "650 nm": 43}, "permittivity_at_633_nm": {"ε1": 2.6, "ε2": 13}, "interband_ε2": {"0.5 eV": 40, "0.75 eV": 27, "1 eV": 14, "1.25 eV": 12, "1.5 eV": 12, "2 eV": 13, "3 eV": 7.6, "5 eV": 3.3}, "colour_CIELAB": {"L*": 72, "a*": -1, "b*": 2, "C*": 3}, "sunlight_absorbed_by_an_opaque_piece_percent": 54, "daylight_through_a_10_nm_film_percent": 37, "width_of_hyperbolic_range_eV": 0.0, "absorption_of_a_small_sphere_in_water_um2_per_um3": {"400 to 700 nm": 24, "700 to 1350 nm": 9.2}, "mean_interband_ε2_from_800_to_2500_nm": 19}, "structure": {"cell": {"a": 9.309, "b": 4.418, "c": 9.603, "beta": 103.23}, "sites": [["Ba", "2e", 0.0666, 0.25, 0.3379], ["Ba", "2e", 0.2521, 0.25, 0.977], ["Ba", "2e", 0.6076, 0.25, 0.3604], ["Rh", "2e", 0.1828, 0.25, 0.6874], ["Au", "2e", 0.6783, 0.25, 0.7387]], "relaxed_in": "r²SCAN", "starting_structure": "a calculated one from the Alexandria database"}, "ground_state": {"method": "r²SCAN", "program": "dft", "energy_above_hull_meV_per_atom": 33, "magnetic_order": "none"}, "notes_on_the_results": {"notes": ["The free electrons' plasma energy is 2.08 eV (2.3 along a, 2.3 along b and 1.5 perpendicular to the ab plane). The plasmon is given for light polarised in the direction in which the crystal conducts best. That polarisation's ε₁ first rises through zero at 0.52 eV, but with an ε₂ of 44 that is too damped to count as a plasmon. The lowest zero that is sharp, or has little loss, is the plasmon at 8.02 eV.", "For light polarised in the direction in which the crystal conducts best, the ε₂ of the transitions between bands is already over 1 at 0.3 eV, the lowest energy that is looked at, so no onset is given. A clear window, in which it stays under 1 just above the plasmon, is looked for only where the plasmon lies under 5 eV.", "At 633 nm, depending on the polarisation, the reflectance runs from 42 to 44%, a contrast of 2 points.", "Between 0.5 and 5 eV, a small sphere of it in water absorbs with its most prominent peak at 4.72 eV, where its cross-section for each volume is 94 μm² per μm³ and ε is −1.7 + 3.8i for the polarisation that absorbs most. The sphere's plasmon needs ε₁ near −3.5 and a small ε₂.", "From 5.06 eV to 6.44 eV, ε₁ is negative for one polarisation and positive for another, and that is the widest of several such stretches. But to count as hyperbolic it has to be larger in size than ε₂ in both, and no such range is 0.05 eV wide. Within that stretch it comes nearest at 6.21 eV, where ε is −0.62 + 3.4i at 24° from c and 0.58 + 3.1i at 11° from a."]}, "run_times": {"this_property": ["r²SCAN single point with independent-particle optics (10 atoms, 150 k-points, 208 bands, k·p interpolation between the k-points): 82 s on 16 vCPUs (AMD EPYC)."]}}